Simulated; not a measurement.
{"formula": "Ba3B2Se6", "space_group": "C2/m", "property": "band gap", "method": {"name": "HSE06, without phonons or spin–orbit coupling, but for the values that name the coupling", "program": "dft", "known_error": "In our tests on 150 semiconductors to which it gave 1 to 4 eV, HSE06 missed the measured gap by 0.3 eV on average, and was up to about 1 eV too narrow in ionic ones."}, "notes": ["HSE06's band edges were sought on its k-mesh, at points where the ground state's bands lie at or near their edges, and where its own levels pointed to a narrower gap. So a place that symmetry doesn't fix is usually taken from those bands, and is only rough.", "Coordinates of k are in the reciprocal axes of the conventional cell."], "values": {"band_gap_eV": 2.55, "gap_type": "indirect", "valence_top_at": "zone-boundary point k = (1, 0, −0.5)", "conduction_bottom_at": "near k = (0.27, 0, −0.57)", "least_direct_gap_eV": 2.66, "least_direct_gap_at": "zone-boundary point k = (1, 0, 0)", "band_gap_with_spin_orbit_eV": 2.54}, "structure": {"cell": {"a": 7.555, "b": 6.951, "c": 12.631, "beta": 101.15}, "sites": [["Ba", "2a", 0, 0, 0], ["Ba", "4i", 0.165, 0, 0.3529], ["B", "4i", 0.2558, 0, 0.7625], ["Se", "4i", 0.3099, 0, 0.6143], ["Se", "8j", 0.1976, 0.2396, 0.8264]], "relaxed_in": "r²SCAN+rVV10", "starting_structure": "a calculated one from the Alexandria database"}, "ground_state": {"method": "r²SCAN+rVV10", "program": "dft", "energy_above_hull_meV_per_atom": 68, "band_gap_eV": 2.1, "magnetic_order": "none"}, "notes_on_the_results": {"notes": ["The gap with spin–orbit coupling is HSE06's, less the 0.01 eV that the coupling takes from the gap in r²SCAN on this structure."]}, "run_times": {"this_property": ["HSE06 single point with band energies (11 atoms, 30 k-points, bands at 9 k-points): 38 s on 16 vCPUs (AMD EPYC).", "r²SCAN single point, 2 runs (11 atoms): 12 s (30 k-points) and 24 s (120 k-points) on 4 vCPUs (AMD EPYC).", "r²SCAN single point with band energies (11 atoms, 30 k-points, bands at 74 k-points): 10 s on 16 vCPUs (AMD EPYC).", "r²SCAN single point with band energies (11 atoms, 30 k-points, bands at 50 k-points): 26 s on 4 vCPUs (AMD EPYC).", "r²SCAN+SOC single point with band energies (11 atoms, 30 k-points, with a search for the band edges over many further k-points): 16 s on 16 vCPUs (AMD EPYC).", "Together these used 21 vCPU-minutes.", "Of these, the runs added for a study of the band edges with spin–orbit coupling (methods run: r²SCAN, r²SCAN+SOC) used 11 vCPU-minutes.", "A calculation may also rest on runs that weren't added for it."]}}